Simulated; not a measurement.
{"formula": "NiMnO(BO3)", "space_group": "Pc", "property": "effective masses", "method": {"name": "r²SCAN+U without spin–orbit coupling or phonons, as the bare bands' conductivity masses, averaged over each edge's carriers at 300 K", "program": "The DFT code and BoltzTraP2 26.3.1"}, "notes": ["A carrier's mass is the harmonic mean over directions.", "The distance to the next band is the least at one k-point, among the states within 0.1 eV of the edge.", "The moments are held in their order, which a real crystal may have lost at 300 K. Another order, even of nearly the same energy, can halve or double a heavy mass.", "Values are capped at 50 mₑ. A heavier mass is only rough, and the interpolation's noise can make it far too light.", "These masses can depend strongly on the U, and with the same U two codes differed by a quarter in one of our tests. Real carriers in such a crystal may hop as small polarons, which are left out.", "The remaining notes are on the crystal's structure and ground state.", "In our tests on oxides, the gap in r²SCAN with a U missed measured ones by 0.5 eV on average, and was about as often too wide as too narrow.", "r²SCAN+U can choose the wrong magnetic order, or give one to a crystal that really has none."], "caution": "Some of these results are doubtful; see the notes after them.", "structure": {"cell": {"a": 3.145, "b": 9.246, "c": 9.207, "beta": 92.96}, "sites": [["Ni", "2a", 0, 0.0518, 0], ["Ni", "2a", 0.0139, 0.3165, 0.5122], ["Mn", "2a", 0.5036, 0.4465, 0.784], ["Mn", "2a", 0.5066, 0.1802, 0.2734], ["B", "2a", 0.0348, 0.3711, 0.0535], ["B", "2a", 0.5128, 0.1297, 0.7361], ["O", "2a", 0.0646, 0.4981, 0.1332], ["O", "2a", 0.0682, 0.2403, 0.1222], ["O", "2a", 0.4836, 0.1233, 0.8806], ["O", "2a", 0.5033, 0.3702, 0.3727], ["O", "2a", 0.5252, 0.2634, 0.6637], ["O", "2a", 0.5284, 0.0031, 0.6536], ["O", "2a", 0.9716, 0.3806, 0.9065], ["O", "2a", 0.9755, 0.135, 0.3966]], "relaxed_in": "r²SCAN+U (U = 2.4 eV on Ni and 1.7 eV on Mn)", "starting_structure": "a guess, made by putting other elements into another crystal's structure, and relaxing or resizing it with learned potentials"}, "values": {"electron_mass_mₑ": 8.0, "electron_masses_by_direction_mₑ": {"at 20° from [101]": 3.4, "at 32° from [10−1]": 13, "along b": "over 50"}, "electron_density_of_states_mass_mₑ": 7.8, "effective_density_of_conduction_states_at_300_K_per_cm3": 5.5e+20, "distance_to_the_next_conduction_band_of_its_spin_eV": 0.0, "hole_mass_mₑ": 5.0, "hole_masses_by_direction_mₑ": {"along a": 1.7, "normal to the ab plane": 48, "along b": "over 50"}, "hole_density_of_states_mass_mₑ": 6.0, "effective_density_of_valence_states_at_300_K_per_cm3": 3.7e+20, "distance_to_the_next_valence_band_of_its_spin_eV": 0.0}, "ground_state": {"method": "r²SCAN+U", "program": "dft", "energy_above_hull_meV_per_atom": 8, "magnetic_order": "antiferromagnetic"}, "notes_on_the_results": {"notes": ["Electrons: 3.38 mₑ at 20° from [101], 12.6 at 32° from [10−1] and 670 along b, with a harmonic mean of 7.97. Their density-of-states mass, with all bands and valleys, is 7.80 mₑ. At the edge's own wavevector, the next band of its spin lies 0.19 eV higher. Among the states within 0.1 eV of the edge, that vertical distance falls to zero.", "Holes: 1.72 mₑ along a, 48.2 normal to the ab plane and 2500 along b, with a harmonic mean of 4.98. Their density-of-states mass, with all bands and valleys, is 5.98 mₑ. At the edge's own wavevector, the next band of its spin lies 0.03 eV lower. Among the states within 0.1 eV of the edge, that vertical distance falls to zero.", "The gap of these bands, 0.70 eV, is well under HSE06's, 2.02, but HSE06 can overstate the gaps of such compounds, so either may be the nearer.", "The magnetic cell is twice as large as the crystal's primitive cell. That folds the bands, so the next band can be the same one, brought from another wavevector."], "on_the_method": {"known_error": "We have no test on magnets or on bands as narrow as its electrons' and holes', whose masses depend strongly on the functional and the U, and whose real carriers often hop as small polarons."}}, "run_times": {"this_property": ["r²SCAN+U single point with band energies, 9 runs (56 atoms, 72 k-points, spin-polarised): from 67 s (bands at 1 k-point) to 6.2 min (bands at 160 k-points) on 16 vCPUs (AMD EPYC), summing to 38 min.", "BoltzTraP2, band interpolation and Boltzmann transport (56 atoms, 8 bands, 385 irreducible k-points): 6 s on 4 vCPUs (AMD EPYC).", "Together these used 10 vCPU-hours."]}}